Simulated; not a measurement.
{"formula": "Mg6SeS5", "space_group": "C2/m", "property": "point defect", "of": {"defect": "Mg vacancy", "site": ["Mg", "8j", 0.245, 0.3293, 0.7475]}, "method": {"name": "HSE06 supercell at one k-point, with the atoms held where r²SCAN left them after a search in PBEsol, and corrected for its size", "program": "VASP 6.6.1, with our DFT code for the band gap and the permittivities, and pydefect 0.10.1 for the correction", "known_error": "This sort of defect wasn't checked systematically, but donors' levels deeper than 0.1 eV were 0.3 eV from measured ones on average, and anion vacancies' 0.5 eV; it binds localised holes less deeply than our study in r²SCAN, by up to 2 eV in the widest gaps."}, "notes": ["At a charge of 0 or above, the vacancy's holes can bond the anions around it in many ways. So further starting structures brought those anions together, or moved one towards the empty site. The most promising new structures, if any, were also relaxed in r²SCAN, and count where it finds them clearly lower. A still lower one isn't ruled out.", "The remaining notes are on the crystal's structure and ground state.", "The gap in r²SCAN is typically 20 to 30% too narrow, by our tests."], "caution": "Some of these results are doubtful; see the notes after them.", "values": {"host_band_gap_eV": 3.54, "stable_charges": null, "transition_levels": [{"charges": "+2/-2", "above_valence_band_eV": null, "below_conduction_band_eV": null}]}, "structure": {"cell": {"a": 6.43, "b": 11.138, "c": 6.428, "beta": 109.47}, "sites": [["Mg", "4i", 0.2568, 0, 0.7463], ["Mg", "8j", 0.245, 0.3293, 0.7475], ["Se", "2a", 0, 0, 0], ["S", "2d", 0, 0.5, 0.5], ["S", "4g", 0, 0.3336, 0], ["S", "4h", 0, 0.1667, 0.5]], "relaxed_in": "r²SCAN", "starting_structure": "a calculated one from the Alexandria database"}, "ground_state": {"method": "r²SCAN", "program": "our DFT code", "energy_above_hull_meV_per_atom": 9, "magnetic_order": "none"}, "notes_on_the_results": {"notes": ["Charges from +4 to −2 were calculated, in a supercell of 48 atoms whose images lie 9.8 Å apart. There, at one mean-value k-point, away from Γ, VASP relaxed 49 defect structures with PBEsol, and then, with r²SCAN, the best at each charge that the defect held. A relaxation stops, often at its first step in the second functional, once it is predicted to gain under 4 meV more in the first or 8 meV in the second, and that gain is counted. One that runs out of steps may have up to 50 meV left. The size correction (after Kumagai and Oba) uses a static permittivity of 15.3. Of two sites it is on the one that is lowest at a charge of −2, by 0.00 eV in PBEsol. Its other charges were started only there, and on another site its levels may differ.", "VASP then ran HSE06 on five of the defect's structures and on the perfect cell, with the atoms held. Those are the states that were stable in r²SCAN or might become so, and the hybrid hasn't tested any other charge. The valence-band top is the perfect cell's highest level, moved by r²SCAN's step from its k-point to the true top, and the gap of 3.5 eV is HSE06's by our DFT code.", "As the Fermi level rises through the gap, the defect's charge seems to go from +2 to −2. (+2/−2) isn't settled: at a charge of −1, the study in r²SCAN, with self-interaction taken out, traps its hole, and the hybrid binds it less than that study does, and by under 0.6 eV if at all, on a structure from that study. Whatever that state's energy, the charges 0 and −2 cross 0.70 eV above the valence-band top and 2.84 eV below the conduction-band bottom. The charge of +2 may not be stable at all, since the state at a charge of −1 may lie lower.", "Counting from the valence-band top, the study from r²SCAN's energies, in the same gap, has (+2/−1) at 0.70 eV; (−1/−2) at 0.94 eV. That study's energy at a charge of −1 isn't plain r²SCAN's, whose self-interaction tends to spread a carrier. The trapped hole's energy is taken from its orbital, as calculated in the same structure without that carrier.", "At a charge of −2, its 5 nearest S (at first 2.57 to 2.64 Å away) move about 0.1 Å outwards, and its nearest Se (at first 2.68 Å away) moves by under 0.05 Å on average. At a charge of +2, one Se atom nearby moves 2.2 Å, into the empty site, and then has 4 S at 2.56 Å.", "With self-interaction taken out, the study in r²SCAN traps a hole 0.94 eV from the valence-band top, at a charge of −1. Methods can differ by half an eV or more on such a carrier, even on one structure.", "These further numbers aren't settled. A state at a charge of −1 isn't counted, since a carrier is bound less than in r²SCAN with its self-interaction taken out. If it is counted, then by HSE06's own states, at +2, +1, 0, −1 and −2, the metastable (−1/−2) lies 0.57 eV above the valence-band top, and (+2/−2) lies 0.73 eV above the valence-band top. The energy of so spread a hole depends on the cell. At its one k-point, the perfect crystal's highest filled level lies 0.04 eV below the valence-band top, and the hole gains up to 0.15 eV by exchange with itself.", "At a charge of +2 it has in effect become Se on Mg's site beside a vacancy of Se. No barrier to that change was calculated, so a plain vacancy may persist, with other levels. Only the nearest neighbours are listed, so longer bonds may be left out.", "HSE06 often makes so wide a gap too narrow, by a few tenths of an eV or, in the widest, by over 2 eV, so levels may lie further from one edge or both than is given, and one just inside the true gap may be missed."]}, "run_times": {"this_property": ["Our DFT code, r²SCAN single point (12 atoms, 36 k-points): 8 s on 4 vCPUs (AMD EPYC).", "Our DFT code, HSE06 single point with band energies (12 atoms, 3×3×3 k-mesh, bands at 3 k-points): 40 s on 16 vCPUs (AMD EPYC).", "Our DFT code, r²SCAN single point with band energies (12 atoms, 100 k-points, bands at 4 k-points): 9 s on 4 vCPUs (AMD EPYC).", "Our DFT code, r²SCAN DFPT Γ-point phonons, permittivity and Born charges with their ground state (12 atoms, 36 k-points, further k-points of its own for the field's response): 37 s on 16 vCPUs (AMD EPYC).", "pydefect, finite-size charge corrections, 47 runs: 1 to 4 s each on 4 vCPUs, summing to 2.0 min.", "Its runs, timed or not, include those on the perfect crystal, and the semilocal search for the defect's structures."]}}